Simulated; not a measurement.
{"formula": "TiPt7", "space_group": "I4/mmm", "property": "plasma frequency and Fermi velocity", "method": {"name": "r²SCAN", "program": "The DFT code and BoltzTraP2 26.3.1", "known_error": "In our tests on 28 metals, its plasma frequencies missed the measured ones by 13% in the median and were mostly too high, most of all in the magnets Fe and FeSn, at 1.7 and 2.6 times the measured."}, "notes": ["BoltzTraP2 interpolated the bands from 2669 irreducible k-points. The sums over the Fermi surface are at 300 K, without spin–orbit coupling. The plasma frequency is Drude's, unscreened. All electrons are taken to have one mean free path λ, which isn't calculated. Correlations that make electrons heavier are left out."], "values": {"plasma_frequency_eV": 4.05, "rms_fermi_velocity_1e5_m_per_s": 3.35, "resistivity_times_mean_free_path_1e-16_ohm_m2": 12.0, "lowest_plasma_frequency_eV": 2.76, "highest_plasma_frequency_eV": 4.55, "resistivity_times_mean_free_path_along_best_axis_1e-16_ohm_m2": 9.81, "resistivity_times_mean_free_path_along_worst_axis_1e-16_ohm_m2": 21.4}, "structure": {"cell": {"a": 3.929, "c": 15.734}, "sites": [["Ti", "2a", 0, 0, 0], ["Pt", "2b", 0, 0, 0.5], ["Pt", "4e", 0, 0, 0.2544], ["Pt", "8g", 0, 0.5, 0.1201]], "relaxed_in": "r²SCAN", "starting_structure": "a calculated one from the Alexandria database"}, "ground_state": {"method": "r²SCAN", "program": "dft", "energy_above_hull_meV_per_atom": 26, "magnetic_order": "none"}, "notes_on_the_results": {"notes": ["The plasma frequency is 4.55 eV in the ab plane and 2.76 along c, with a root mean square of 4.05. On their own k-mesh, these sums have 0.85 states per eV and atom at the Fermi level.", "The resistivity times λ is 9.81 × 10⁻¹⁶ Ω m² in the ab plane and 21.4 along c, with a harmonic mean of 12.0."]}, "run_times": {"this_property": ["r²SCAN single point with band energies, 2 runs (8 atoms, 400 k-points): 14 s (bands at 65 k-points) and 19 s (bands at 161 k-points) on 4 vCPUs (AMD EPYC).", "r²SCAN single point with band energies, 9 runs (8 atoms, 400 k-points): from 11 s to 20 s (both of those: bands at 320 k-points) on 16 vCPUs (AMD EPYC), summing to 2.4 min.", "BoltzTraP2, band interpolation and Boltzmann transport, 5 runs (8 atoms): from 5 s (7 bands, 65 irreducible k-points) to 63 s (9 bands, 2,669 irreducible k-points) on 4 vCPUs (AMD EPYC), summing to 95 s.", "Together these used 46 vCPU-minutes."]}}